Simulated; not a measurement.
{"material": "amorphous TiO₂", "defect": "Ce in place of Ti", "method": "These results are calculated by density functional theory, in the hybrid HSE06 unless a key names another functional. The film is modelled by 6 periodic cells, with no surface, which were chosen from 8 for a low energy and a wide gap. First the learned potential PET-MAD-S 1.6 quenched them from the melt at about 50 K/ps, with springs to keep hot anions from pairing. r²SCAN then aged each by keeping whichever of over 100 local disturbances lowered it, and r²SCAN+rVV10 relaxed it to zero stress. Plain r²SCAN then relaxed its atoms once more. Each site is a random Ti atom of a cell. The film only relaxes about the defect, and isn't melted or annealed with it, so an impurity that was there during growth may be bonded otherwise. Our plane-wave PAW DFT code relaxed each charge at fixed volume and spin, first in r²SCAN (500 eV) from distorted starts and from the neighbouring charges' structures, and then in HSE06 (450 eV) from the best of those, at Γ. Spin–orbit coupling and zero-point motion are left out. Charged cells have Kumagai and Oba's correction, and vertical levels that of Gake et al., both in our own code, with the film's dielectric constants from perturbation theory in r²SCAN, at Γ in one to three of its cells.", "known_error": "In our tests, mostly on vacancies, H and main-group guests in oxides and nitrides, a site's thermodynamic level in HSE06 moved by 0.05 eV in VASP at the same structures (root mean square), by 0.2 in a cell four times as large, and by 0.2 with 60% more starts, which moved a mean of six sites by 0.1. Most hardly moved, and a few by 1 eV or more. Those starts moved HSE06's vertical levels by 0.4 eV, and formation energies in both HSE06 and r²SCAN by 0.2, apart from two sites in Si₃N₄. Where we compared them, HSE06's gaps of such cells lay from about 1.5 eV under measured ones (SiO₂ and AlN) to about 1 over (Nb₂O₅), so whether a level near an edge is in a real film's gap isn't settled.", "check_against_measurements": "In HSE06, eleven vertical levels in amorphous oxides were 0.9 eV from measured absorption, photoemission and detrapping energies (root mean square), which misses our bar of 0.6, though an absorption also has the attraction that these leave out. The error in a change was 1.2 eV, against 2.1 for predicting none. HSE06's thermodynamic levels in two silicate glasses failed against redox potentials in melts: under 80% of pairs were in order, and changes were worse than predicting none. A melt compensates each charge and these cells don't, and the errors follow the defect's charge, by about 1 eV for each unit.", "definitions": "A level is the Fermi level at which two relaxed charges are equal in energy, whatever barrier lies between them. A vertical level keeps the atoms of its first charge, and has no attraction between electron and hole. Each method's edges are its own highest filled and lowest empty levels of the same cell with nothing added. They can be tail states, and they and the film's own traps can lie on the miscoordinated atoms that a fast quench leaves. U is the level at which a charge gains an electron less that at which it loses one. It is given only at sites where every carrier is on or beside the defect, and the spin on the Ce changes in both steps with no bond between anions made or broken, so its mean needn't be the difference of the mean levels. A carrier counts as spread if under about half of it lies in a sphere of 15 atoms' volume. So small a cell can't hold a shallow, hydrogen-like state. A state with no unpaired electron is spin-restricted. Each method has its own state of each charge, which is the lowest that it found, except that one with a spread carrier has to be 0.7 eV lower to count, and one with a carrier trapped elsewhere 0.5 eV. Charges that weren't tried can be lower, as the film itself can trap further carriers. A bond is any contact within 0.45 Å of the covalent radii's sum that no third atom bridges at over 80°. Formation energies have the Fermi level at the method's own valence edge, and exchange atoms with fcc Ce and ω-Ti. They leave out what the glass itself gained, where undoing the defect shows a gain. If the Ce held all the change, its formal valence would be the charge plus 4. An atom's spin or share is that in its Voronoi cell.", "charges_tried": ["+1", "0", "−1"], "site": "6 of 6", "place_angstrom": [2.37, 7.3, 1.41], "bonds_of_the_Ti_that_was_there_in_r2scan": "O at 1.83, O at 1.87, O at 1.93, O at 1.95, O at 2.07, O at 2.16 Å", "the_host_cells_atoms_by_number_of_bonds_in_r2scan": {"O": {"2": 15, "3": 45, "4": 12}, "Ti": {"5": 8, "6": 23, "7": 5}}, "structure_before_relaxing_made_from_the_r2scan_host": {"lattice_angstrom": [[10.582, -0.169, -0.152], [-0.168, 10.951, 0.12], [-0.153, 0.122, 10.548]], "positions_angstrom": {"O1": [-0.01, 3.15, 8.22], "O2": [9.37, 5.27, 8.88], "O3": [4.66, -0.02, 1.69], "O4": [3.52, 3.83, 6.7], "O5": [1.16, 2.45, 2.52], "O6": [7.96, 3.39, 7.78], "O7": [9.93, 7.89, 6.51], "O8": [0.43, 7.26, 8.75], "O9": [1.83, 9.92, 9.15], "O10": [1.32, 9.81, 6.56], "O11": [4.61, 10.17, 10.16], "O12": [5.74, 5.97, 4.16], "O13": [5.62, 3.78, 8.56], "O14": [8.03, 3.57, 0.27], "O15": [0.67, 0.61, 4.63], "O16": [9.16, 1.46, 3.09], "O17": [7.42, 1.65, 5.21], "O18": [1.47, 5.74, 0.22], "O19": [4.72, 2.76, 0.78], "O20": [10.18, -0.33, 0.87], "O21": [1.76, 2.77, 5.14], "O22": [5.36, 8.09, 8.54], "O23": [0.26, 4.29, 3.61], "O24": [9.64, 9.71, 8.53], "O25": [5.68, 10.99, 4.35], "O26": [4.63, 3.5, 3.89], "O27": [6.1, 4.71, 1.46], "O28": [6.47, 1.17, 0.17], "O29": [2.71, 4.11, 1.88], "O30": [10.23, 8.82, 3.35], "O31": [8.55, 1.42, 9.38], "O32": [7.33, 10.29, 2.22], "O33": [3.77, 10.02, 7.43], "O34": [6.11, 7.77, 0.71], "O35": [7.59, 6.44, 2.45], "O36": [2.42, 8.8, 2.45], "O37": [0.41, 1.0, 9.59], "O38": [1.6, 11.02, 2.26], "O39": [7.51, 7.66, 5.13], "O40": [1.88, 4.78, 8.23], "O41": [8.64, 7.13, 0.03], "O42": [3.81, 5.35, 9.89], "O43": [2.73, 7.62, 7.74], "O44": [9.64, 6.5, 4.27], "O45": [8.19, 5.31, 6.35], "O46": [0.36, 5.3, 6.32], "O47": [4.0, 1.53, 8.75], "O48": [7.36, 9.68, 10.12], "O49": [9.75, 5.23, 1.09], "O50": [1.84, 1.57, 7.21], "O51": [6.51, 9.68, 6.74], "O52": [2.88, 5.04, 4.55], "O53": [3.11, 10.13, 4.9], "O54": [6.7, 5.86, 9.69], "O55": [5.56, 5.92, 6.8], "O56": [6.58, 1.99, 2.82], "O57": [8.51, 10.13, 4.84], "O58": [3.34, 1.38, 3.77], "O59": [4.65, 8.32, 5.73], "O60": [1.79, 7.45, 5.09], "O61": [7.66, 7.31, 7.89], "O62": [5.93, 3.48, 5.94], "O63": [0.57, 8.12, 0.8], "O64": [5.29, 8.68, 2.81], "O65": [2.96, 7.82, 10.3], "O66": [0.15, 3.09, 0.41], "O67": [2.66, 1.29, 0.13], "O68": [7.97, 4.11, 4.16], "O69": [9.87, 2.75, 5.64], "O70": [4.68, 1.25, 6.09], "O71": [1.31, 6.26, 2.64], "O72": [4.0, 6.35, 1.9], "Ti73": [6.78, 5.05, 8.0], "Ti74": [7.83, 5.43, 0.76], "Ti75": [2.17, 0.76, 5.47], "Ti76": [6.95, 7.91, 9.56], "Ti77": [10.16, 6.58, 10.28], "Ti78": [5.65, 1.98, 4.56], "Ti79": [6.58, 2.72, 1.18], "Ti80": [0.74, 4.36, 1.75], "Ti81": [4.63, 4.91, 5.28], "Ti82": [11.09, 9.3, 1.92], "Ti83": [7.84, 5.87, 4.22], "Ti84": [0.95, 1.36, 0.87], "Ti85": [4.27, 4.63, 0.94], "Ti86": [-0.04, 2.32, 4.13], "Ti87": [3.79, 9.01, 8.99], "Ti88": [0.86, 6.01, 4.39], "Ti89": [5.02, 10.27, 5.98], "Ti90": [7.78, 0.33, 3.63], "Ti91": [4.69, 2.73, 7.41], "Ti92": [8.13, 3.26, 5.85], "Ti93": [9.2, 3.14, 9.23], "Ti94": [3.24, 10.59, 3.04], "Ti95": [9.7, 6.07, 7.18], "Ti96": [6.29, 7.83, 6.63], "Ti97": [2.78, 3.29, 3.62], "Ti98": [9.21, 8.47, 4.88], "Ti99": [4.68, 1.02, -0.04], "Ti100": [2.35, 6.23, 9.11], "Ti101": [1.21, 3.59, 6.98], "Ti102": [0.48, 9.05, 8.02], "Ti103": [9.09, -0.21, 9.76], "Ti104": [2.06, 0.79, 8.9], "Ti105": [2.75, 8.54, 6.1], "Ti106": [5.65, 6.99, 2.47], "Ti107": [5.99, 9.63, 1.24], "Ce108": [2.37, 7.3, 1.41]}}, "gap_in_hse06_ev": 4.19, "gap_in_r2scan_ev": 2.93, "levels": [{"charges": "+1/0", "above_valence_edge_in_hse06_ev": 1.12, "below_conduction_edge_in_hse06_ev": 3.06, "above_valence_edge_in_r2scan_ev": 0.46, "notes_on_hse06": ["Here a carrier lies mainly on the film's atoms beyond the defect's first neighbours at charge +1, in a trap that the film has anyway or that the defect made."]}, {"charges": "0/−1", "above_valence_edge_in_hse06_ev": 3.01, "below_conduction_edge_in_hse06_ev": 1.17, "above_valence_edge_in_r2scan_ev": 2.51}], "vertical_levels": [{"from_charge": "0", "to_charge": "−1", "above_valence_edge_in_hse06_ev": 4.11, "below_conduction_edge_in_hse06_ev": 0.08}, {"from_charge": "−1", "to_charge": "0", "above_valence_edge_in_hse06_ev": 1.89, "below_conduction_edge_in_hse06_ev": 2.3}], "states_in_hse06": [{"charge": "+1", "unpaired_electrons": 1, "carriers": "some trapped elsewhere in the film", "lowest_of_the_charges_tried_at_fermi_levels": "below 1.12 eV", "formation_energy_in_r2scan_ev": -0.19, "correction_included_in_hse06_ev": 0.22, "bonds_of_the_added_Ce": "O at 2.10, O at 2.11, O at 2.13, O at 2.20, O at 2.46, O at 2.50, O at 2.51 Å", "atoms_with_most_spin": [{"atom": "O13", "spin": 0.61, "from_the_added_atom_angstrom": 6.3, "bonds": "Ti at 1.92, Ti at 1.95 Å"}, {"atom": "O6", "spin": 0.37, "from_the_added_atom_angstrom": 7.8, "bonds": "Ti at 1.98, Ti at 2.00, Ti at 2.13 Å"}], "other_minima": [{"uncorrected_energy_over_this_in_hse06_ev": 0.37, "unpaired_electrons": 1}, {"uncorrected_energy_over_this_in_hse06_ev": 0.84, "unpaired_electrons": 1, "carriers": "on or beside the defect"}], "unpaired_electrons_tried_in_either_method": [1], "starts": {"HSE06": 4, "r²SCAN": 10}, "largest_force_ev_per_angstrom": 0.015, "relaxed_positions_of_atoms_that_moved_over_0.15_angstrom": {"O2": [9.19, 5.23, 8.89], "O6": [7.79, 3.43, 7.79], "O13": [5.88, 3.7, 8.56], "O19": [4.84, 2.66, 0.73], "O20": [10.12, -0.18, 0.81], "O27": [6.27, 4.42, 1.47], "O28": [6.49, 0.94, 0.22], "O30": [9.92, 8.91, 3.32], "O32": [7.23, 10.15, 2.39], "O34": [6.12, 8.07, 0.84], "O36": [2.03, 9.02, 2.84], "O43": [2.58, 7.68, 7.73], "O54": [6.61, 5.88, 9.83], "O57": [8.49, 10.16, 5.03], "O63": [0.47, 8.22, 0.9], "O64": [4.52, 8.47, 2.93], "O72": [4.47, 6.15, 1.85], "Ti73": [6.98, 5.22, 8.04], "Ti77": [10.16, 6.7, 10.42], "Ti79": [6.7, 2.58, 1.18], "Ti82": [10.92, 9.43, 2.0], "Ti85": [4.39, 4.48, 0.92], "Ti88": [0.69, 6.0, 4.45], "Ti103": [9.2, -0.12, 9.64], "Ti106": [5.66, 7.22, 2.61], "Ti107": [6.28, 9.95, 0.93], "Ce108": [2.64, 7.37, 1.69]}}, {"charge": "0", "unpaired_electrons": 0, "lowest_of_the_charges_tried_at_fermi_levels": "above 1.12 eV and below 3.01 eV", "formation_energy_in_r2scan_ev": 0.26, "bonds_of_the_added_Ce": "O at 2.09, O at 2.09, O at 2.11, O at 2.19, O at 2.40, O at 2.40, O at 3.08 Å", "unpaired_electrons_tried_in_either_method": [0], "starts": {"HSE06": 3, "r²SCAN": 9}, "largest_force_ev_per_angstrom": 0.028, "relaxed_positions_of_atoms_that_moved_over_0.15_angstrom": {"O27": [6.24, 4.48, 1.42], "O28": [6.44, 0.99, 0.22], "O30": [10.0, 8.87, 3.29], "O36": [2.15, 9.0, 2.7], "O38": [1.45, 11.13, 2.21], "O42": [3.69, 5.29, 9.98], "O48": [7.46, 9.65, 9.96], "O64": [5.06, 8.64, 2.75], "O65": [3.02, 7.79, 10.15], "O71": [1.18, 6.18, 2.69], "O72": [4.38, 6.12, 1.96], "Ti79": [6.65, 2.58, 1.16], "Ti82": [10.93, 9.37, 1.93], "Ti85": [4.35, 4.49, 0.93], "Ti88": [0.7, 6.01, 4.48], "Ti94": [3.06, 10.68, 3.03], "Ti106": [5.79, 7.02, 2.56], "Ce108": [2.56, 7.28, 1.57]}}, {"charge": "−1", "unpaired_electrons": 1, "carriers": "on or beside the defect", "lowest_of_the_charges_tried_at_fermi_levels": "above 3.01 eV", "formation_energy_in_r2scan_ev": 2.78, "correction_included_in_hse06_ev": -0.17, "bonds_of_the_added_Ce": "O at 2.20, O at 2.22, O at 2.24, O at 2.26, O at 2.54, O at 2.58, O at 2.84 Å", "atoms_with_most_spin": [{"atom": "Ce108", "spin": 0.98}], "other_minima": [{"uncorrected_energy_over_this_in_hse06_ev": 0.05, "unpaired_electrons": 1}], "unpaired_electrons_tried_in_either_method": [1], "starts": {"HSE06": 3, "r²SCAN": 8}, "largest_force_ev_per_angstrom": 0.023, "relaxed_positions_of_atoms_that_moved_over_0.15_angstrom": {"O3": [4.45, -0.04, 1.71], "O14": [8.09, 3.43, 0.19], "O19": [4.8, 2.62, 0.78], "O20": [10.07, -0.22, 0.77], "O23": [0.1, 4.28, 3.64], "O24": [9.8, 9.74, 8.43], "O27": [6.28, 4.4, 1.43], "O28": [6.43, 0.89, 0.26], "O30": [9.89, 8.89, 3.27], "O31": [8.54, 1.42, 9.23], "O32": [7.24, 10.17, 2.34], "O34": [6.19, 7.93, 0.79], "O36": [2.03, 9.1, 2.85], "O38": [1.42, 11.18, 2.19], "O40": [1.94, 4.84, 8.09], "O42": [3.67, 5.22, 10.0], "O43": [2.55, 7.73, 7.66], "O48": [7.52, 9.64, 9.86], "O63": [0.43, 8.22, 0.85], "O64": [4.97, 8.63, 2.75], "O65": [3.06, 7.73, 10.06], "O71": [1.13, 6.13, 2.71], "O72": [4.52, 6.08, 1.94], "Ti74": [7.83, 5.28, 0.72], "Ti79": [6.68, 2.53, 1.16], "Ti82": [10.9, 9.41, 1.96], "Ti85": [4.37, 4.46, 0.94], "Ti88": [0.68, 6.01, 4.45], "Ti94": [2.99, 10.7, 3.05], "Ti103": [9.15, -0.19, 9.61], "Ti106": [5.82, 7.04, 2.59], "Ti107": [5.83, 9.69, 1.37], "Ce108": [2.67, 7.35, 1.66]}}]}